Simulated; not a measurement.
{"formula": "SrMg30CrO32", "space_group": "P4/mmm", "property": "band gap", "method": {"name": "HSE06, without phonons or spin–orbit coupling", "program": "dft", "known_error": "In our tests on 44 magnetic insulators of 3d metals, HSE06 missed the measured gap, mostly an edge of absorption, by 0.7 eV on average, and was usually too wide."}, "notes": ["Whether the gap is direct is left open, since the calculated cell is nearly 32 copies of a smaller one, whose bands it folds together.", "The remaining notes are on the crystal's structure and ground state.", "r²SCAN+U can choose the wrong magnetic order, or give one to a crystal that really has none."], "caution": "The crystal's structure or ground state is in some doubt; see the notes after the results.", "structure": {"cell": {"a": 8.523, "c": 8.484}, "sites": [["Sr", "1a", 0, 0, 0], ["Mg", "1c", 0.5, 0.5, 0], ["Mg", "1d", 0.5, 0.5, 0.5], ["Mg", "2e", 0, 0.5, 0.5], ["Mg", "2f", 0, 0.5, 0], ["Mg", "4j", 0.2552, 0.2552, 0], ["Mg", "4k", 0.251, 0.251, 0.5], ["Mg", "8s", 0.2569, 0, 0.2549], ["Mg", "8t", 0.2508, 0.5, 0.2507], ["Cr", "1b", 0, 0, 0.5], ["O", "2g", 0, 0, 0.2691], ["O", "2h", 0.5, 0.5, 0.2506], ["O", "4i", 0, 0.5, 0.2523], ["O", "4l", 0.2703, 0, 0], ["O", "4m", 0.2615, 0, 0.5], ["O", "4n", 0.2539, 0.5, 0], ["O", "4o", 0.2521, 0.5, 0.5], ["O", "8r", 0.2496, 0.2496, 0.2499]], "relaxed_in": "r²SCAN+U (U = 1 eV on Cr)", "starting_structure": "a calculated one from the Materials Project"}, "values": {"band_gap_eV": 2.43, "gap_type": null, "least_direct_gap_eV": null, "sizes_of_the_largest_moments_within_atomic_spheres_μB": {"Cr": 3.03}}, "ground_state": {"method": "r²SCAN+U", "program": "dft", "energy_above_hull_meV_per_atom": 59, "band_gap_eV": 1.34, "magnetic_order": "ferromagnetic", "kind_of_order_is_decided_in_this_method": false}, "notes_on_the_results": {"notes": ["The remaining notes are on the crystal's structure and ground state.", "The lowest calculated mixture of competing phases rests on the fitted energy of Cr, with which that metal's compounds are usually off by 0.1 eV for each of its atoms, and seldom by over 0.3. Alloys and other metal-rich compounds of Cr are left out in r²SCAN+U, and one of them might lower the mixture.", "The magnetic order is undecided, since the lowest states are too close to rank with confidence. The spins lie 8.5 Å or more apart and hardly couple, so they would be paramagnetic at all but the lowest temperatures.", "The gap depends on the order: in r²SCAN+U and on the same k-points, another state, with opposed spins and no net moment, has a gap that is 0.05 eV wider."]}, "run_times": {"this_property": ["HSE06 single point with band energies (64 atoms, 8 k-points, bands at 2 k-points, spin-polarised): 60 s on 32 vCPUs (Intel Xeon)."]}}